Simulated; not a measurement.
{"formula": "Ge2OF5", "space_group": "C2/m", "property": "Seebeck coefficient against doping and temperature", "of": {"carriers": "holes"}, "method": {"name": "Boltzmann equation at a constant relaxation time, on r²SCAN's bands with spin–orbit coupling", "program": "The DFT code and BoltzTraP2 26.3.1", "known_error": "In our only tests with gaps over 1 eV in r²SCAN, on three oxides and TiCoSb, whose gaps reach 2.2 eV, it fell short of all 14 measured coefficients, typically by a third."}, "notes": ["BoltzTraP2 interpolated the bands from 289 k-points that symmetry leaves distinct, and misses further points near the edges by about 1 meV.", "Each mass is that of one parabolic band with as many holes and the same conductivity or Seebeck coefficient.", "While one sign of carrier conducts, the coefficient depends on how the relaxation time changes with energy, and not on its length. The second set of values has scattering in proportion to the density of states, which in doped crystals missed measurements by more, nearly always falling short, and sometimes had the wrong sign.", "The highest power factor is sought among the dopings of 10¹⁷ to 10²¹ per cm³ that give the coefficient the carriers' own sign, and leave the Fermi level within 0.5 eV of the gap.", "Doping only moves the Fermi level in the static crystal's bands, which is crude at 10²¹ per cm³. Phonon drag and polarons are left out, and whether the crystal can be so doped or so heated isn't calculated.", "The remaining notes are on the crystal's structure and ground state.", "The gap of a halide in r²SCAN is typically 25 to 35% too narrow, by our tests."], "caution": "Some of these results are doubtful; see the notes after them.", "structure": {"cell": {"a": 8.509, "b": 6.208, "c": 7.698, "beta": 116.32}, "sites": [["Ge", "2a", 0, 0, 0], ["Ge", "2c", 0, 0, 0.5], ["Ge", "4i", 0.4726, 0, 0.1728], ["O", "4g", 0, 0.3064, 0], ["F", "4i", 0.1076, 0, 0.2548], ["F", "4i", 0.2173, 0, 0.9933], ["F", "4i", 0.3032, 0, 0.6531], ["F", "8j", 0.0838, 0.2977, 0.7024]], "relaxed_in": "r²SCAN", "starting_structure": "a guess, made by putting other elements into another crystal's structure, and relaxing or resizing it with learned potentials"}, "values": {"net_doping_per_cm3": [1e+18, 1e+19, 1e+20, 1e+21], "seebeck_coefficient_microvolt_per_K": {"300 K": [731, 532, 335, 139], "600 K": [775, 576, 377, 175], "900 K": [791, 592, 394, 190]}, "seebeck_coefficient_with_scattering_by_density_of_states_microvolt_per_K": {"300 K": [712, 514, 320, 154], "600 K": [786, 588, 390, 192], "900 K": [805, 607, 408, 205]}, "seebeck_coefficient_by_axis_microvolt_per_K": {"best conducting": {"300 K": [736, 538, 340, 143], "600 K": [777, 578, 379, 176], "900 K": [791, 592, 393, 189]}, "second": {"300 K": [681, 482, 284, 99], "600 K": [758, 560, 363, 180], "900 K": [811, 613, 415, 221]}, "third": {"300 K": [713, 515, 317, 111], "600 K": [748, 549, 349, 134], "900 K": [766, 567, 368, 167]}}, "conductivity_over_relaxation_time_1e18_per_ohm_m_s": {"300 K": [0.011, 0.11, 1.0, 9.9], "600 K": [0.0092, 0.092, 0.92, 8.8], "900 K": [0.0082, 0.082, 0.82, 7.8]}, "conductivity_over_relaxation_time_by_axis_1e18_per_ohm_m_s": {"best conducting": {"300 K": [0.028, 0.28, 2.8, 27], "600 K": [0.025, 0.25, 2.5, 24], "900 K": [0.022, 0.22, 2.2, 21]}, "second": {"300 K": [0.0026, 0.026, 0.25, 1.8], "600 K": [0.0017, 0.017, 0.16, 1.5], "900 K": [0.0015, 0.015, 0.15, 1.5]}, "third": {"300 K": [0.0014, 0.014, 0.13, 1.1], "600 K": [0.001, 0.01, 0.1, 0.82], "900 K": [0.0008, 0.0079, 0.078, 0.66]}}, "fermi_level_below_the_valence_band_top_eV": {"300 K": [-0.16, -0.1, -0.04, 0.04], "600 K": [-0.37, -0.25, -0.13, 0.01], "900 K": [-0.58, -0.4, -0.22, -0.03]}, "conductivity_mass_in_electron_masses": {"300 K": [2.7, 2.7, 2.7, 2.9], "600 K": [3.0, 3.0, 3.1, 3.2], "900 K": [3.4, 3.4, 3.4, 3.6]}, "seebeck_mass_in_electron_masses": {"300 K": [6.3, 6.3, 6.2, 5.5], "600 K": [4.4, 4.4, 4.4, 3.8], "900 K": [3.3, 3.3, 3.3, 2.9]}, "highest_power_factor_over_relaxation_time_1e10_W_per_m_K2_s": {"300 K": 20, "600 K": 27, "900 K": 28}, "doping_at_that_power_factor_per_cm3": {"300 K": 7e+20, "600 K": 9e+20, "900 K": 1e+21}, "seebeck_coefficient_at_that_power_factor_microvolt_per_K": {"300 K": 175, "600 K": 189, "900 K": 194}, "gap_of_these_bands_eV": 4.24}, "ground_state": {"method": "r²SCAN", "program": "dft", "energy_above_hull_meV_per_atom": 0, "magnetic_order": "none"}, "notes_on_the_results": {"notes": ["The bands have a gap of 4.24 eV, against a gap of 4.25 eV without spin–orbit coupling.", "Within 0.3 eV of their top, the valence bands have maxima at a point near k = (0.01, 0.56, −0.5) (2 valleys). Here k is in the reciprocal axes of the conventional cell. Valleys with a barrier of under 15 meV between them count as one.", "The values without an axis are for grains of all orientations side by side. In so low a symmetry the axes are the conductivity's principal ones, which are found anew at each doping and temperature. It can conduct under 5% as well along the third as it does at best, so the coefficient there is of little use."]}, "run_times": {"this_property": ["r²SCAN+SOC single point with band energies, 3 runs (16 atoms, 63 k-points): from 15 s (bands at 14 k-points) to 47 s (bands at 243 k-points) on 16 vCPUs (Intel Xeon), summing to 88 s.", "BoltzTraP2, band interpolation and Boltzmann transport (16 atoms, 4 bands, 289 irreducible k-points): 5 s on 4 vCPUs (AMD EPYC).", "BoltzTraP2, band interpolation and search for valleys (16 atoms, 4 bands, 289 irreducible k-points): 3 s on 4 vCPUs (AMD EPYC).", "Together these used 24 vCPU-minutes."]}}